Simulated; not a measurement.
{"material": "amorphous SiO₂/largely crystalline HfO₂ with an oxide layer of 50% Lu and 50% V", "family": "dipole layers between amorphous silica and largely crystalline hafnia", "design": {"dopant": "V", "codopant": "Lu", "share": 50}, "added_cations_1e14_per_cm2": {"Lu": 3.63, "V": 3.63}, "method": "Learned potentials made this structure. NEP89 quenched the two films, and PET-MAD relaxed them, and then, with every mass set to 25 u, melted the middle of the stack at 5000 K, held it at 3200 K for 4.5 ps, cooled it to 1400 K in 9 ps and then to 100 K, and relaxed it. r²SCAN at 500 eV (PAW, Γ point, dipole correction) then relaxed it for up to 12 steps, towards 0.12 eV/Å. Atoms tagged 0 stayed where the potentials put them, and those tagged 2 moved as one body. The undoped stacks' and crystalline oxides' values were calculated beforehand in the DFT code, with the same PAW files. A threshold shift is the vacuum step of a blank, which is the same stack with a layer of HfO₂, less this stack's.", "check_against_measurements": "This method missed its check: for six elements, differences between mean shifts were 0.32 V off, where 0.25 was allowed and predicting no change gives 0.44. That supports a large change's direction, and not its size. The other quantities are unchecked. No measured shift was compared for Lu. No measured shift was compared for V.", "limits": "There is no silicon channel, gate metal or fixed charge, and the layer was put at the interface by hand. The potentials have no explicit long-range electrostatics. PET-MAD's energies favour large dipoles more than r²SCAN's do, so it probably exaggerates differences between layers. The slab's free faces can set its gap. The melt's height is fixed by an assumed volume for each oxide, which the added thickness mostly repeats.", "note": "This is one small glass. Its step scatters from glass to glass by 0.6 to 1.2 V, depending on the layer, so only the mean of many is a prediction. A state's shares are as the DFT code divides it among the atoms, and another division would give other shares.", "zero_of_the_shifts": "The blank only adds HfO₂ to HfO₂, which should shift nothing, yet its vacuum step lies 0.26 ± 0.05 V from that of the stack with no layer, for an unknown cause. So the zero of these shifts is unsure by about that much, and those from the blank were mostly more negative than the measured ones. This layer's mean shift is negative from the blank and positive from the stack with no layer, so the calculation doesn't show which way it moves a threshold.", "threshold_shift_of_all_cells_V": {"mean": -0.132, "standard_error": 0.076, "cells": 128, "mean_from_the_stack_with_no_layer": 0.132}, "r2SCAN": {"vacuum_step_hafnia_less_silica_eV": -0.842, "slab_gap_eV": 2.63, "highest_filled_state_shares": {"O": 0.94, "Si": 0.0, "Hf": 0.04, "Lu": 0.01, "V": 0.0}, "lowest_empty_state_shares": {"O": 0.28, "Si": 0.01, "Hf": 0.02, "Lu": 0.0, "V": 0.68}, "threshold_shift_V": -0.26, "largest_force_left_eV_per_angstrom": 0.899, "dopants": {"Lu": {"effective_coordination_number": 5.2, "oxygen_bond_angstrom": 2.189, "share_of_its_oxygens_on_Si": 0.1, "share_of_its_oxygens_on_Hf": 0.65}, "V": {"effective_coordination_number": 3.88, "oxygen_bond_angstrom": 1.713, "share_of_its_oxygens_on_Si": 0.25, "share_of_its_oxygens_on_Hf": 0.44}}, "Si_O_Si_bridges": 45, "oxygens_on_one_Si": 6, "O_O_bonds": 0}, "structure_from_the_learned_potentials": {"cell_angstrom": [10.5, 10.5, 29.0], "elements": "O Si O Si O O Si Si O Si O Si O O O O Si O O O O Si Si O O O Si O O O O O Si O O O O Si O O O O Si O O Si Si Si O O O Si O O Si O O O O O O Si Si O O O O O Si Si Si Si O O O O O Hf O Hf O Hf O O O O Hf O O O Hf O O O Hf Hf O O O O O Hf O O O Hf O O O O O Hf Hf Hf Hf Hf Hf O O Hf O O O O Hf Hf O Hf O O Hf O Hf O O O O Hf Hf Hf O O O O O O Lu Lu O O Lu O O O O O V V O V O Lu V O O O O O", "tags": "110001111000001110101000011001101010100010010100000011001001111111111100121211121111221212211211111221221222122112122122212212122222111122121211111111111111111111111111", "positions_angstrom": [[2.506, 10.132, 12.75], [6.991, 2.314, 10.94], [5.775, 4.204, 5.307], [0.482, 7.724, 5.95], [7.397, 4.171, 7.317], [2.685, 3.775, 9.822], [5.603, 10.434, 10.601], [3.452, 9.128, 13.576], [7.052, 3.522, 11.996], [7.151, 4.893, 5.87], [1.87, 5.605, 8.185], [2.647, 4.184, 8.196], [4.549, 8.046, 6.208], [10.038, 4.964, 7.182], [7.08, 2.786, 9.402], [6.786, 5.604, 10.679], [6.31, 6.752, 9.642], [0.224, 9.252, 5.406], [7.635, 7.68, 9.47], [6.677, 8.81, 7.321], [5.599, 1.5, 11.037], [1.114, 0.074, 5.858], [10.056, 5.0, 5.55], [2.691, 8.866, 8.111], [0.391, 0.531, 7.227], [1.187, 5.4, 11.355], [2.583, 4.531, 11.304], [0.072, 7.45, 7.526], [1.223, 1.496, 5.077], [9.963, 5.779, 9.569], [0.344, 1.05, 11.948], [8.544, 4.627, 5.046], [2.77, 9.203, 9.678], [0.797, 4.043, 5.07], [1.521, 10.0, 10.298], [3.434, 2.932, 5.361], [6.715, 10.228, 9.439], [5.918, 7.465, 6.839], [4.088, 4.281, 7.46], [10.306, 6.548, 5.068], [3.803, 7.766, 12.755], [8.363, 1.619, 7.412], [0.286, 5.98, 8.206], [10.024, 3.385, 10.913], [2.669, 10.062, 5.912], [7.451, 5.071, 12.069], [9.507, 0.617, 8.034], [7.537, 9.067, 8.667], [5.611, 6.534, 8.131], [2.092, 7.518, 5.898], [8.942, 9.605, 8.139], [4.738, 3.371, 6.264], [8.283, 1.431, 11.363], [9.968, 1.239, 9.439], [7.131, 2.637, 7.801], [1.788, 3.089, 7.324], [9.062, 5.553, 12.008], [5.706, 2.26, 7.034], [6.842, 6.506, 5.902], [7.152, 5.465, 13.628], [4.133, 10.01, 10.095], [9.813, 1.766, 10.938], [3.89, 7.156, 11.274], [5.253, 7.589, 10.526], [2.592, 3.897, 12.778], [2.692, 7.754, 10.399], [6.278, 9.712, 11.882], [0.18, 8.909, 12.434], [1.093, 10.096, 11.887], [10.2, 4.983, 10.948], [1.808, 2.898, 5.686], [3.081, 8.616, 6.546], [5.409, 2.582, 19.775], [1.955, 8.955, 23.95], [8.918, 2.705, 20.172], [5.455, 8.953, 23.946], [5.152, 7.923, 19.577], [0.171, 6.84, 19.869], [1.588, 4.75, 16.488], [3.706, 2.556, 23.512], [0.114, 2.974, 18.295], [3.695, 1.436, 19.787], [8.974, 7.902, 20.066], [3.66, 5.263, 18.362], [3.708, 4.025, 22.121], [7.208, 4.024, 22.13], [2.437, 4.798, 14.648], [1.964, 6.512, 23.895], [1.907, 0.128, 20.284], [0.205, 4.028, 22.134], [7.205, 2.551, 23.517], [3.813, 6.133, 15.307], [5.609, 0.09, 20.182], [8.955, 6.511, 23.902], [3.655, 6.614, 19.841], [0.192, 1.548, 19.804], [3.341, 3.063, 15.233], [0.235, 8.01, 18.072], [1.859, 5.366, 20.23], [1.959, 3.704, 23.942], [7.21, 1.299, 21.931], [5.625, 9.479, 18.328], [3.714, 6.554, 21.936], [0.198, 1.302, 21.936], [7.249, 0.288, 17.998], [5.458, 5.143, 22.418], [0.203, 9.274, 22.136], [7.208, 6.552, 21.939], [2.013, 2.631, 19.968], [3.704, 9.273, 22.129], [8.954, 3.703, 23.95], [8.941, 4.139, 18.741], [1.867, 4.132, 18.484], [3.707, 7.805, 23.523], [1.827, 9.405, 18.575], [0.205, 7.807, 23.53], [8.956, 5.144, 22.426], [0.778, 6.05, 14.439], [5.457, 1.26, 23.882], [7.206, 7.804, 23.526], [3.704, 1.299, 21.93], [8.907, 0.183, 20.217], [7.208, 9.271, 22.132], [5.457, 6.509, 23.896], [0.093, 6.405, 16.395], [0.204, 2.556, 23.52], [5.121, 1.112, 16.399], [5.456, 10.387, 22.413], [0.208, 6.554, 21.944], [8.954, 8.955, 23.954], [1.954, 10.391, 22.419], [5.453, 3.702, 23.943], [7.149, 6.848, 19.789], [2.335, 0.693, 16.232], [7.293, 5.42, 18.432], [8.993, 5.404, 20.344], [1.954, 1.264, 23.887], [8.954, 10.391, 22.42], [7.241, 1.51, 19.772], [1.959, 5.144, 22.42], [7.462, 2.822, 18.085], [8.952, 1.261, 23.893], [8.257, 3.087, 14.794], [5.442, 5.468, 20.298], [2.726, 7.691, 17.481], [9.777, 7.945, 15.554], [9.0, 9.337, 18.47], [9.693, 7.515, 13.564], [3.847, 5.562, 11.293], [2.727, 8.632, 14.956], [5.529, 4.188, 18.364], [7.21, 8.212, 18.269], [5.079, 8.446, 16.551], [0.26, 0.161, 18.312], [3.677, 10.319, 18.454], [8.857, 5.307, 16.133], [7.611, 4.548, 15.16], [3.515, 1.788, 16.352], [4.876, 9.706, 14.083], [3.666, 7.674, 16.083], [3.43, 2.658, 17.945], [7.086, 1.719, 16.195], [6.6, 9.619, 13.606], [6.287, 4.032, 16.091], [7.56, 8.266, 13.713], [0.052, 5.495, 18.335], [1.994, 7.946, 19.988], [7.333, 0.356, 14.456]]}, "structure_after_r2SCAN": {"cell_angstrom": [10.5, 10.5, 29.0], "elements": "O Si O Si O O Si Si O Si O Si O O O O Si O O O O Si Si O O O Si O O O O O Si O O O O Si O O O O Si O O Si Si Si O O O Si O O Si O O O O O O Si Si O O O O O Si Si Si Si O O O O O Hf O Hf O Hf O O O O Hf O O O Hf O O O Hf Hf O O O O O Hf O O O Hf O O O O O Hf Hf Hf Hf Hf Hf O O Hf O O O O Hf Hf O Hf O O Hf O Hf O O O O Hf Hf Hf O O O O O O Lu Lu O O Lu O O O O O V V O V O Lu V O O O O O", "tags": "110001111000001110101000011001101010100010010100000011001001111111111100121211121111221212211211111221221222122112122122212212122222111122121211111111111111111111111111", "positions_angstrom": [[2.49, 9.986, 12.718], [6.97, 2.246, 10.902], [5.775, 4.204, 5.307], [0.482, 7.724, 5.95], [7.397, 4.171, 7.317], [2.616, 3.694, 9.778], [5.511, 10.413, 10.596], [3.309, 8.859, 13.534], [7.015, 3.446, 11.952], [7.151, 4.893, 5.87], [1.87, 5.605, 8.185], [2.647, 4.184, 8.196], [4.549, 8.046, 6.208], [10.038, 4.964, 7.182], [7.108, 2.77, 9.392], [6.745, 5.546, 10.644], [6.308, 6.73, 9.635], [0.224, 9.252, 5.406], [7.629, 7.668, 9.468], [6.677, 8.81, 7.321], [5.548, 1.492, 10.948], [1.114, 0.074, 5.858], [10.056, 5.0, 5.55], [2.691, 8.866, 8.111], [0.391, 0.531, 7.227], [1.142, 5.308, 11.366], [2.528, 4.406, 11.272], [0.072, 7.45, 7.526], [1.223, 1.496, 5.077], [9.96, 5.733, 9.565], [0.309, 0.974, 11.969], [8.544, 4.627, 5.046], [2.723, 9.147, 9.677], [0.797, 4.043, 5.07], [1.463, 9.916, 10.298], [3.434, 2.932, 5.361], [6.699, 10.16, 9.516], [5.918, 7.465, 6.839], [4.088, 4.281, 7.46], [10.306, 6.548, 5.068], [3.741, 7.566, 12.676], [8.363, 1.619, 7.412], [0.286, 5.98, 8.206], [9.972, 3.318, 10.939], [2.669, 10.062, 5.912], [7.363, 4.997, 12.048], [9.507, 0.617, 8.034], [7.537, 9.067, 8.667], [5.611, 6.534, 8.131], [2.092, 7.518, 5.898], [8.942, 9.605, 8.139], [4.738, 3.371, 6.264], [8.244, 1.343, 11.35], [9.965, 1.211, 9.447], [7.131, 2.637, 7.801], [1.788, 3.089, 7.324], [8.973, 5.485, 11.967], [5.706, 2.26, 7.034], [6.842, 6.506, 5.902], [6.976, 5.329, 13.595], [4.07, 9.979, 10.054], [9.783, 1.694, 10.954], [3.844, 7.019, 11.187], [5.217, 7.523, 10.51], [2.491, 3.672, 12.689], [2.658, 7.668, 10.332], [5.968, 9.743, 11.989], [0.116, 8.817, 12.397], [1.044, 10.005, 11.888], [10.148, 4.916, 10.941], [1.808, 2.898, 5.686], [3.081, 8.616, 6.546], [4.675, 2.261, 19.572], [1.259, 8.64, 23.84], [8.204, 2.437, 20.009], [4.759, 8.638, 23.836], [4.552, 7.596, 19.686], [-0.471, 6.616, 19.767], [0.982, 4.391, 16.409], [3.01, 2.24, 23.402], [-0.542, 2.717, 18.204], [2.978, 1.11, 19.698], [8.286, 7.622, 20.014], [2.979, 5.017, 18.22], [3.012, 3.71, 22.011], [6.512, 3.709, 22.02], [1.777, 4.337, 14.54], [1.268, 6.197, 23.784], [1.167, -0.186, 20.095], [-0.491, 3.713, 22.023], [6.509, 2.236, 23.406], [3.198, 5.626, 15.159], [4.925, -0.211, 20.14], [8.259, 6.196, 23.791], [2.998, 6.294, 19.777], [-0.514, 1.282, 19.705], [1.988, 2.304, 15.062], [-0.558, 7.811, 18.02], [1.216, 5.089, 20.167], [1.263, 3.389, 23.832], [6.513, 0.984, 21.82], [4.905, 9.097, 18.389], [3.018, 6.238, 21.826], [-0.498, 0.987, 21.825], [6.421, 0.004, 17.902], [4.762, 4.827, 22.308], [-0.493, 8.958, 22.026], [6.512, 6.236, 21.829], [1.34, 2.348, 19.891], [3.008, 8.958, 22.019], [8.257, 3.387, 23.84], [8.281, 3.894, 18.565], [1.192, 3.847, 18.407], [3.011, 7.489, 23.412], [1.071, 9.234, 18.21], [-0.491, 7.492, 23.419], [8.259, 4.828, 22.316], [0.294, 5.676, 14.304], [4.761, 0.944, 23.772], [6.51, 7.488, 23.416], [3.008, 0.983, 21.82], [8.184, -0.087, 20.124], [6.512, 8.956, 22.022], [4.761, 6.194, 23.785], [-0.346, 6.143, 16.343], [-0.492, 2.24, 23.41], [4.281, 0.985, 16.036], [4.76, 10.072, 22.303], [-0.488, 6.239, 21.834], [8.257, 8.64, 23.844], [1.258, 10.076, 22.309], [4.757, 3.386, 23.832], [6.511, 6.526, 19.714], [1.611, -0.13, 16.477], [6.617, 5.142, 18.309], [8.324, 5.116, 20.202], [1.258, 0.948, 23.776], [8.258, 10.076, 22.31], [6.529, 1.243, 19.659], [1.262, 4.829, 22.31], [6.768, 2.546, 17.941], [8.256, 0.945, 23.783], [7.631, 2.767, 14.777], [4.778, 5.1, 20.18], [1.499, 7.208, 16.884], [9.365, 7.638, 15.416], [8.25, 9.076, 18.42], [9.54, 7.377, 13.435], [3.797, 5.425, 11.206], [2.329, 8.269, 14.676], [4.865, 3.938, 18.238], [6.517, 7.879, 18.166], [4.1, 7.89, 16.795], [-0.519, -0.053, 18.181], [3.051, 9.992, 18.415], [8.356, 4.894, 16.204], [7.122, 4.292, 15.125], [2.587, 1.261, 16.277], [4.703, 9.266, 14.252], [2.877, 7.163, 15.908], [2.615, 2.27, 17.757], [6.332, 1.452, 16.105], [6.373, 9.362, 13.624], [5.682, 3.9, 15.938], [7.394, 8.074, 13.472], [-0.519, 5.251, 18.266], [1.44, 7.636, 19.579], [7.047, 0.023, 14.596]]}, "run_times": ["melt and quench of 2 cells with the learned potential PET-MAD, 64 runs (168 atoms): 2,407 to 5,410 s each on 4 vCPUs (AMD EPYC, Intel Xeon).", "r²SCAN relaxation, 128 runs (168 atoms): 108 to 1,601 s each on 16 vCPUs (AMD EPYC, Intel Xeon).", "HSE06 single point, 4 runs (168 atoms): 664 to 1,218 s each on 16 vCPUs (AMD EPYC, Intel Xeon)."]}